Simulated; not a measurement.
{"formula": "TiVPt2", "space_group": "P4/mmm", "property": "altermagnetism and spin splitting", "method": {"name": "r²SCAN", "program": "dft", "known_error": "Its classing of a given order agreed with a second analysis for all 137 antiferromagnets in our tests, so it is as sure as the calculated order and structure."}, "notes": ["The values leave out spin–orbit coupling.", "The remaining notes are on the crystal's structure and ground state.", "r²SCAN can give a metal moments that are too large, or that the real one lacks, and can choose the wrong order."], "caution": "The crystal's structure or ground state is in some doubt; see the notes after the results.", "structure": {"cell": {"a": 3.913, "c": 3.883}, "sites": [["Ti", "1a", 0, 0, 0], ["V", "1c", 0.5, 0.5, 0], ["Pt", "2e", 0, 0.5, 0.5]], "relaxed_in": "r²SCAN", "starting_structure": "a calculated one from the Alexandria database"}, "values": {"is_altermagnet": false, "largest_spin_moment_within_a_sphere_μB": 1.8}, "ground_state": {"method": "r²SCAN", "program": "dft", "energy_above_hull_meV_per_atom": 0, "magnetic_order": "antiferromagnetic"}, "notes_on_the_results": {"notes": ["In the calculated order, spins are opposed in all of the V–V pairs at 3.88 Å and in half at 3.91 Å. The real crystal's pattern can be another.", "It isn't an altermagnet, since a translation takes one spin's atoms to the other's, which makes the two spins' bands the same at every k-point. None of the orders that were searched is one.", "The remaining notes are on the crystal's structure and ground state.", "In its magnetic order, a distortion strains the crystal by up to 0.3%, which is averaged out in the structure that is given."]}}